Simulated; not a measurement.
{"material": "Au(001) on MgSiN₂(100) (β-NaFeO₂ structure)", "family": "metal films on covalent crystals", "design": {"metal": "Au(001)", "substrate": "MgSiN2(100)"}, "interface": "Au(001) on MgSiN₂(100) (β-NaFeO₂ structure)", "metal_structure": "fcc", "model": "A clean film on a clean face, at 0 K. It is strained to a common cell with at least six of its atoms to a layer, and never to a smaller one or a multiple of that, even where the two lattices match, so it usually meets the face at many different sites. The work of adhesion is the work to part them, or twice the metal's surface energy if that is less. The contact angle follows from it by the Young–Dupré equation.", "method": "r²SCAN+rVV10 with PAW at 450 eV, in the DFT code. The learned potential PET-MAD searched for the face's reconstruction and the film's placing, and DFT relaxed the lowest that it found, with the ceramic's lower half held and the film's outer layers rigid. There is no dipole correction. Each material's crystal and surface energy, and an insulator's band edges, were calculated once beforehand, and aren't among this design's timed runs.", "check_against_measurements": {"summary": "This method failed its check. The work of adhesion was compared with published wetting, mostly read at second hand. Nearly all is of liquid drops, whose works were divided by 0.78, the median ratio of the liquids' measured tensions to the calculated surface energies. On 27 pairs, changes were 0.65 J/m² off, where 0.45 was allowed and predicting none gives 0.61, and the values were 0.7 J/m² too high on average, perhaps because the measured faces were oxidised. Changes of metal on one crystal were 0.44 off, against 0.70, and changes of crystal 0.92, against 0.36. The angle was not scored, and the height and the barrier are unchecked. Only six of the listed crystals were compared, and no film of Sb, Bi or a compound.", "properties": {}}, "caution": "Some of these results are doubtful; see the notes after them.", "work_of_adhesion_J_per_m2": 1.58, "work_to_part_J_per_m2": 1.58, "work_to_part_before_sides_relax_J_per_m2": 2.35, "work_to_part_by_PET_MAD_J_per_m2": 1.01, "given_back_as_sides_relax_J_per_m2": {"film": 0.33, "ceramic": 0.45}, "contact_angle_degrees": 82, "metal_surface_energy_J_per_m2": 1.39, "ceramic_surface_energy_mean_of_both_faces_J_per_m2": 2.28, "first_layer_above_highest_ceramic_atom_angstrom": 2.17, "first_layer_to_nearest_ceramic_atom": {"Au–N": {"least_angstrom": 2.08, "mean_angstrom": 2.85, "film_atoms": 12, "film_atoms_near_the_least": 5, "near_means_within_angstrom": 0.35}, "Au–Mg": {"least_angstrom": 2.61, "mean_angstrom": 3.14, "film_atoms": 12, "film_atoms_near_the_least": 5, "near_means_within_angstrom": 0.35}, "Au–Si": {"least_angstrom": 2.4, "mean_angstrom": 3.19, "film_atoms": 12, "film_atoms_near_the_least": 3, "near_means_within_angstrom": 0.35}}, "in_the_top_angstrom_of_a_cell_of_the_bare_face": "3 N, 2 Mg and 2 Si", "area_angstrom2": 96.2, "film_principal_strains": [0.021, -0.0655], "angle_as_laid_between_film_shortest_in_plane_bond_and_face_shortest_repeat_degrees": 10.5, "k_mesh": [3, 2, 1], "electron_barrier_with_HSE06_edges_eV": 3.65, "ceramic_HSE06_gap_on_its_mesh_eV": 5.58, "barrier_range_over_the_middle_atoms_eV": 0.57, "barrier_definition": "The bulk's HSE06 conduction edge, lined up on the electrostatic potential at the slab's middle atoms, less the slab's r²SCAN+rVV10 Fermi level. The range is the span of those atoms' line-ups. That span is between single sites of a thin, relaxed slab, and isn't the mean's error. In 173 test designs the innermost atoms alone moved the mean by at most about 0.25 eV.", "bulk_HSE06_and_r2SCAN_edges_seconds_on_16_CPUs": 57, "crystals": ["MgSiN₂ is indexed in Pna21, with a = 5.263 Å, b = 6.444 Å, c = 4.979 Å, as DFT relaxed it. It started from the Materials Project's entry mp-3677, which PET-MAD relaxed first."], "structure_relaxed_by_PET_MAD": {"cell_angstrom": [[-6.444, 4.979, 0.0], [-6.444, -9.957, 0.0], [0.0, 0.0, 28.838]], "elements": ["N", "N", "N", "Mg", "Mg", "Mg", "Si", "Si", "Si", "N", "N", "N", "N", "N", "N", "Si", "Si", "Si", "Mg", "Mg", "Mg", "N", "N", "N", "N", "N", "N", "Mg", "Mg", "Mg", "Si", "Si", "Si", "N", "N", "N", "N", "N", "N", "Si", "Si", "Si", "Mg", "Mg", "Mg", "N", "N", "N", "N", "N", "N", "Mg", "Mg", "Mg", "Si", "Si", "Si", "N", "N", "N", "N", "N", "N", "Si", "Si", "Si", "Mg", "Mg", "Mg", "N", "N", "N", "N", "N", "N", "Mg", "Mg", "Mg", "Si", "Si", "Si", "N", "N", "N", "N", "N", "N", "Si", "Si", "Si", "Mg", "Mg", "Mg", "N", "N", "N", "Au", "Au", "Au", "Au", "Au", "Au", "Au", "Au", "Au", "Au", "Au", "Au", "Au", "Au", "Au", "Au", "Au", "Au", "Au", "Au", "Au", "Au", "Au", "Au", "Au", "Au", "Au", "Au", "Au", "Au", "Au", "Au", "Au", "Au", "Au", "Au", "Au", "Au", "Au", "Au", "Au", "Au", "Au", "Au", "Au", "Au", "Au", "Au"], "positions_angstrom": [[-5.499, -5.445, 5.5], [-11.943, -5.445, 5.5], [-5.499, -0.466, 5.5], [-5.625, -7.455, 5.537], [-5.625, 2.503, 5.537], [-5.625, -2.476, 5.537], [-8.925, -2.378, 6.056], [-8.925, -7.356, 6.056], [-2.481, -2.378, 6.056], [-9.052, -0.76, 5.852], [-9.052, -5.739, 5.852], [-2.608, -0.76, 5.852], [-10.311, -3.265, 6.28], [-3.867, 1.714, 6.28], [-3.867, -3.265, 6.28], [-10.567, -5.024, 6.349], [-4.124, -0.045, 6.349], [-4.124, -5.024, 6.349], [-7.215, -0.059, 6.391], [-7.215, -5.037, 6.391], [-0.771, -0.059, 6.391], [-7.428, -2.954, 6.592], [-7.428, -7.933, 6.592], [-7.428, 2.024, 6.592], [-4.21, -5.403, 8.116], [-10.654, -5.403, 8.116], [-4.21, -0.424, 8.116], [-10.506, -2.541, 8.281], [-4.063, 2.438, 8.281], [-4.063, -2.541, 8.281], [-7.239, -2.474, 8.318], [-7.239, -7.452, 8.318], [-7.239, 2.505, 8.318], [-7.064, -0.756, 8.411], [-7.064, -5.734, 8.411], [-0.62, -0.756, 8.411], [-5.841, -8.23, 8.925], [-5.841, 1.727, 8.925], [-5.841, -3.252, 8.925], [-12.079, -4.978, 9.025], [-5.635, 0.001, 9.025], [-5.635, -4.978, 9.025], [-8.874, -0.06, 9.099], [-8.874, -5.038, 9.099], [-2.43, -0.06, 9.099], [-8.664, -2.935, 9.228], [-8.664, -7.914, 9.228], [-2.22, -2.935, 9.228], [-5.454, -5.421, 10.72], [-11.904, -5.401, 10.735], [-5.454, -0.448, 10.721], [-5.652, -7.528, 10.898], [-5.672, 2.449, 10.863], [-5.655, -2.556, 10.866], [-8.849, -2.497, 10.943], [-8.878, -7.453, 10.931], [-2.417, -2.491, 10.931], [-9.044, -0.768, 11.026], [-9.076, -5.732, 11.053], [-2.62, -0.763, 11.038], [-10.272, -3.246, 11.574], [-3.862, 1.734, 11.536], [-3.842, -3.256, 11.545], [-10.488, -4.964, 11.685], [-4.043, 0.008, 11.65], [-4.027, -4.987, 11.637], [-7.248, -0.074, 11.725], [-7.255, -5.057, 11.763], [-0.827, -0.018, 11.711], [-7.42, -2.938, 11.875], [-7.466, -7.867, 11.863], [-7.441, 2.036, 11.856], [-4.21, -5.478, 13.315], [-10.707, -5.428, 13.402], [-4.237, -0.433, 13.36], [-10.461, -2.585, 13.578], [-4.069, 2.452, 13.501], [-4.027, -2.524, 13.513], [-7.259, -2.538, 13.595], [-7.292, -7.454, 13.591], [-7.314, 2.477, 13.564], [-7.071, -0.796, 13.678], [-7.063, -5.732, 13.738], [-0.681, -0.769, 13.633], [-5.852, -8.227, 14.087], [-5.863, 1.737, 14.193], [-5.793, -3.289, 14.208], [-12.182, -4.917, 14.18], [-5.675, 0.02, 14.229], [-5.6, -5.008, 14.24], [-8.896, -0.075, 14.377], [-8.89, -5.114, 14.513], [-2.446, -0.009, 14.409], [-8.669, -3.037, 14.426], [-8.753, -7.894, 14.387], [-2.282, -2.998, 14.378], [-2.287, -2.731, 16.504], [-5.419, -0.24, 16.638], [-5.388, -2.905, 16.473], [-4.591, -5.523, 16.468], [-8.184, -0.38, 16.935], [-8.314, -3.009, 16.522], [-6.585, -7.186, 17.191], [-6.377, -9.91, 16.634], [-10.194, -4.826, 17.134], [-9.186, -7.319, 16.442], [-2.686, -0.133, 17.046], [-5.647, 2.439, 16.432], [-1.128, -1.781, 18.992], [-4.268, 0.608, 19.184], [-3.8, -2.32, 18.881], [-3.298, -5.114, 19.154], [-6.97, 0.436, 19.193], [-6.5, -2.392, 18.956], [-5.996, -5.205, 19.029], [-5.282, -8.518, 19.192], [-9.103, -3.001, 19.127], [-8.591, -5.992, 19.074], [-7.985, -8.799, 19.165], [-11.298, -6.636, 18.945], [-2.134, -3.469, 21.287], [-5.356, -0.98, 21.287], [-4.819, -3.884, 21.287], [-4.282, -6.788, 21.287], [-8.041, -1.395, 21.287], [-7.504, -4.299, 21.287], [-6.967, -7.203, 21.287], [-6.43, -10.107, 21.287], [-10.189, -4.714, 21.287], [-9.652, -7.618, 21.287], [-2.671, -0.565, 21.287], [-5.893, 1.924, 21.287], [-1.06, -1.81, 23.338], [-4.282, 0.68, 23.338], [-3.745, -2.224, 23.338], [-3.208, -5.129, 23.338], [-6.967, 0.265, 23.338], [-6.43, -2.639, 23.338], [-5.893, -5.544, 23.338], [-5.356, -8.448, 23.338], [-9.115, -3.054, 23.338], [-8.578, -5.958, 23.338], [-8.041, -8.863, 23.338], [-11.263, -6.373, 23.338]]}, "structure_relaxed_by_DFT": {"cell_angstrom": [[-6.444, 4.979, 0.0], [-6.444, -9.957, 0.0], [0.0, 0.0, 28.838]], "elements": ["N", "N", "N", "Mg", "Mg", "Mg", "Si", "Si", "Si", "N", "N", "N", "N", "N", "N", "Si", "Si", "Si", "Mg", "Mg", "Mg", "N", "N", "N", "N", "N", "N", "Mg", "Mg", "Mg", "Si", "Si", "Si", "N", "N", "N", "N", "N", "N", "Si", "Si", "Si", "Mg", "Mg", "Mg", "N", "N", "N", "N", "N", "N", "Mg", "Mg", "Mg", "Si", "Si", "Si", "N", "N", "N", "N", "N", "N", "Si", "Si", "Si", "Mg", "Mg", "Mg", "N", "N", "N", "N", "N", "N", "Mg", "Mg", "Mg", "Si", "Si", "Si", "N", "N", "N", "N", "N", "N", "Si", "Si", "Si", "Mg", "Mg", "Mg", "N", "N", "N", "Au", "Au", "Au", "Au", "Au", "Au", "Au", "Au", "Au", "Au", "Au", "Au", "Au", "Au", "Au", "Au", "Au", "Au", "Au", "Au", "Au", "Au", "Au", "Au", "Au", "Au", "Au", "Au", "Au", "Au", "Au", "Au", "Au", "Au", "Au", "Au", "Au", "Au", "Au", "Au", "Au", "Au", "Au", "Au", "Au", "Au", "Au", "Au"], "positions_angstrom": [[-5.499, -5.445, 5.5], [-11.943, -5.445, 5.5], [-5.499, -0.466, 5.5], [-5.625, -7.455, 5.537], [-5.625, 2.503, 5.537], [-5.625, -2.476, 5.537], [-8.925, -2.378, 6.056], [-8.925, -7.356, 6.056], [-2.481, -2.378, 6.056], [-9.052, -0.76, 5.852], [-9.052, -5.739, 5.852], [-2.608, -0.76, 5.852], [-10.311, -3.265, 6.28], [-3.867, 1.714, 6.28], [-3.867, -3.265, 6.28], [-10.567, -5.024, 6.349], [-4.124, -0.045, 6.349], [-4.124, -5.024, 6.349], [-7.215, -0.059, 6.391], [-7.215, -5.037, 6.391], [-0.771, -0.059, 6.391], [-7.428, -2.954, 6.592], [-7.428, -7.933, 6.592], [-7.428, 2.024, 6.592], [-4.21, -5.403, 8.116], [-10.654, -5.403, 8.116], [-4.21, -0.424, 8.116], [-10.506, -2.541, 8.281], [-4.063, 2.438, 8.281], [-4.063, -2.541, 8.281], [-7.239, -2.474, 8.318], [-7.239, -7.452, 8.318], [-7.239, 2.505, 8.318], [-7.064, -0.756, 8.411], [-7.064, -5.734, 8.411], [-0.62, -0.756, 8.411], [-5.841, -8.23, 8.925], [-5.841, 1.727, 8.925], [-5.841, -3.252, 8.925], [-12.079, -4.978, 9.025], [-5.635, 0.001, 9.025], [-5.635, -4.978, 9.025], [-8.874, -0.06, 9.099], [-8.874, -5.038, 9.099], [-2.43, -0.06, 9.099], [-8.664, -2.935, 9.228], [-8.664, -7.914, 9.228], [-2.22, -2.935, 9.228], [-5.45, -5.423, 10.721], [-11.897, -5.41, 10.734], [-5.447, -0.449, 10.724], [-5.644, -7.523, 10.874], [-5.661, 2.449, 10.851], [-5.643, -2.55, 10.849], [-8.844, -2.496, 10.93], [-8.864, -7.455, 10.924], [-2.414, -2.489, 10.921], [-9.04, -0.766, 11.025], [-9.063, -5.731, 11.056], [-2.613, -0.76, 11.04], [-10.27, -3.247, 11.563], [-3.851, 1.735, 11.532], [-3.837, -3.25, 11.548], [-10.481, -4.966, 11.673], [-4.036, 0.009, 11.645], [-4.022, -4.984, 11.626], [-7.242, -0.068, 11.705], [-7.245, -5.05, 11.752], [-0.816, -0.018, 11.696], [-7.405, -2.94, 11.846], [-7.445, -7.878, 11.852], [-7.435, 2.035, 11.838], [-4.205, -5.481, 13.297], [-10.702, -5.445, 13.383], [-4.229, -0.436, 13.354], [-10.46, -2.588, 13.555], [-4.059, 2.441, 13.483], [-4.019, -2.52, 13.514], [-7.247, -2.539, 13.557], [-7.271, -7.464, 13.574], [-7.304, 2.482, 13.538], [-7.054, -0.798, 13.65], [-7.035, -5.742, 13.719], [-0.666, -0.766, 13.619], [-5.844, -8.246, 14.097], [-5.855, 1.739, 14.144], [-5.79, -3.295, 14.185], [-12.159, -4.932, 14.166], [-5.665, 0.028, 14.204], [-5.581, -5.013, 14.225], [-8.883, -0.066, 14.334], [-8.885, -5.162, 14.468], [-2.435, 0.002, 14.385], [-8.668, -3.073, 14.336], [-8.743, -7.881, 14.358], [-2.268, -2.995, 14.363], [-2.14, -2.819, 16.482], [-5.484, -0.242, 16.582], [-5.501, -2.95, 16.399], [-4.495, -5.535, 16.388], [-8.242, -0.534, 16.853], [-8.508, -3.127, 16.413], [-6.498, -7.09, 17.166], [-6.507, -9.883, 16.633], [-10.298, -5.018, 16.968], [-9.107, -7.464, 16.439], [-2.803, -0.264, 16.957], [-5.564, 2.491, 16.335], [-1.226, -1.599, 18.913], [-4.342, 0.556, 19.076], [-3.863, -2.448, 18.75], [-3.394, -5.245, 19.06], [-7.084, 0.741, 18.9], [-6.58, -2.0, 18.76], [-6.138, -4.707, 18.626], [-5.297, -8.583, 19.073], [-9.067, -3.133, 18.993], [-8.576, -5.992, 18.936], [-8.058, -8.737, 18.965], [-11.351, -6.67, 18.897], [-2.177, -3.511, 21.117], [-5.399, -1.022, 21.117], [-4.862, -3.926, 21.117], [-4.325, -6.83, 21.117], [-8.084, -1.437, 21.117], [-7.547, -4.341, 21.117], [-7.01, -7.245, 21.117], [-6.473, -10.149, 21.117], [-10.232, -4.756, 21.117], [-9.695, -7.66, 21.117], [-2.714, -0.607, 21.117], [-5.936, 1.882, 21.117], [-1.103, -1.852, 23.167], [-4.325, 0.638, 23.167], [-3.788, -2.266, 23.167], [-3.251, -5.171, 23.167], [-7.01, 0.223, 23.167], [-6.473, -2.681, 23.167], [-5.936, -5.586, 23.167], [-5.399, -8.49, 23.167], [-9.158, -3.096, 23.167], [-8.621, -6.0, 23.167], [-8.084, -8.905, 23.167], [-11.306, -6.415, 23.167]]}, "notes_on_the_results": {"warnings": ["The first layer's atoms have moved sideways against one another by 0.6 Å in rms, so that layer has turned or rearranged under the rest of the film, and the results are for that structure. In PET-MAD this placing takes 1.01 J/m² to part, against a median of 1.01 for all 16."]}, "run_times": ["search of a film's placings with PET-MAD (144 atoms): 60 s on 16 vCPUs (Intel Xeon).", "r²SCAN+rVV10 relaxation of a slab, 5 runs (48 to 144 atoms): 67 to 1,366 s each on 16 vCPUs (Intel Xeon).", "r²SCAN+rVV10 levels of a slab (144 atoms): 131 s on 16 vCPUs (Intel Xeon)."]}